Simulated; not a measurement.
{"formula": "Co2MnS4", "space_group": "Fd-3m", "property": "dielectric response", "method": {"name": "r²SCAN finite displacements for the vibrations and the Born charges, by forces and Berry phases, and HSE06 perturbation theory for the electronic permittivity, at 0 K, in its magnetic order", "program": "dft", "known_error": "In our tests of this method on magnetic insulators in which HSE06 gave a value, most of them with a U, the electronic permittivity was typically 5% from the measured one (12 crystals, whose mean errors reached 10%), and the static one typically 7% (15, many measured at room temperature, whose mean errors reached 21%)."}, "notes": ["Perturbation theory here doesn't take r²SCAN with spin, so the electronic permittivity is HSE06's, on the same structure.", "The indices and the reflectance, at normal incidence, hold well below the gap and above the vibrations, and the polarisability is by Clausius and Mossotti's relation.", "Tensors have x along a and y in the plane of a and b, and a Born tensor is that of the atom at its site's listed position, with a row for each direction of the field.", "The listed frequencies are harmonic, at Γ and transverse, with each degenerate set given once. Stability away from Γ wasn't calculated.", "The remaining notes are on the crystal's structure and ground state.", "r²SCAN can choose the wrong magnetic order, or give one to a crystal that really has none."], "caution": "Some of these results are doubtful; see the notes after them.", "values": {"static_permittivity": 10.4, "electronic_permittivity": 9.83, "ionic_permittivity": 0.6, "refractive_index": 3.14, "principal_refractive_indices": [3.135, 3.135, 3.135], "birefringence": 0.0, "reflectance_below_the_gap": 0.267, "electronic_polarisability_Å3_per_formula_unit": 20.0, "static_permittivity_tensor": [[10.4, 0, 0], [0, 10.4, 0], [0, 0, 10.4]], "electronic_permittivity_tensor": [[9.83, 0, 0], [0, 9.83, 0], [0, 0, 9.83]], "born_charges_e": [{"site": "Co", "mean": 0.46, "tensor": [[0.46, 0.26, 0.26], [0.26, 0.46, 0.26], [0.26, 0.26, 0.46]]}, {"site": "Mn", "mean": 1.59}, {"site": "S", "mean": -0.63, "tensor": [[-0.63, -0.09, -0.09], [-0.09, -0.63, -0.09], [-0.09, -0.09, -0.63]]}], "infrared_active_frequencies_cm-1": [162, 270, 353, 378], "permittivity_that_each_adds": [0.26, 0.1, 0.06, 0.19], "other_optical_frequencies_cm-1": [146, 155, 252, 258, 275, 311, 317, 330, 332, 372, 372, 399], "highest_polar_longitudinal_frequency_cm-1": 382}, "structure": {"origin_choice": 2, "cell": {"a": 9.64}, "sites": [["Co", "16c", 0, 0, 0], ["Mn", "8b", 0.375, 0.375, 0.375], ["S", "32e", 0.2347, 0.2347, 0.2347]], "relaxed_in": "r²SCAN", "starting_structure": "a guess, made by putting other elements into another crystal's structure, and relaxing or resizing it with learned potentials"}, "ground_state": {"method": "r²SCAN", "program": "dft", "energy_above_hull_meV_per_atom": 11, "magnetic_order": "antiferromagnetic"}, "notes_on_the_results": {"notes": ["Of the 0.60 that the ions add to the mean permittivity, 0.26 comes from the vibration at 162 cm⁻¹ (kinetic energy 53% Mn, 24% Co and 23% S), 0.19 from that at 378 cm⁻¹ (71% S and 20% Co) and 0.10 from that at 270 cm⁻¹ (73% Co and 20% Mn). The polar vibrations' mean frequency, weighted by what each adds and taken over inverse squares, is 215 cm⁻¹.", "The lowest optical vibration's kinetic energy is 80% Mn and 20% S, and the highest one's 100% S.", "Where the gap without exact exchange is narrow or closed, as it is here, HSE06's electronic permittivity can be far off.", "The structure's symmetry forbids piezoelectricity.", "For comparison, the crystal was relaxed again and calculated wholly in PBEsol, with a U of 3.32 eV on Co and 3.9 eV on Mn. Its volume there is 0.2% smaller. Its gap on the k-mesh is then 0.96 eV. That gives a mean electronic permittivity of 13.01 and a static one of 13.8, with the lowest vibration at 143 cm⁻¹. That relaxation, and any run in PBEsol with phonons or Berry phases, count in this record's times, but not in its values.", "The remaining notes are on the crystal's structure and ground state.", "Without a U, the gap in r²SCAN of a compound with moments on an open d shell can be several times too narrow."]}, "run_times": {"this_property": ["r²SCAN finite-difference Γ-point phonons with their ground state (14 atoms, 5×5×5 k-mesh, spin-polarised): 94 s on 16 vCPUs (AMD EPYC).", "r²SCAN single point with Berry-phase polarisation (14 atoms, 6×6×6 k-mesh, spin-polarised): 22 s on 4 vCPUs (AMD EPYC).", "r²SCAN single point with Berry-phase polarisation, 4 runs (14 atoms, 6×6×6 k-mesh, spin-polarised): 21 to 32 s each on 16 vCPUs (AMD EPYC), summing to 1.8 min.", "HSE06 single point (14 atoms, 4×4×4 k-mesh, spin-polarised): 41 s on 16 vCPUs (AMD EPYC).", "HSE06 DFPT permittivity and Born charges with their ground state (14 atoms, 4×4×4 k-mesh, further k-points of its own for the field's response, spin-polarised): 5.0 min on 32 vCPUs (AMD EPYC).", "PBEsol+U single point, 2 runs (14 atoms, spin-polarised): 9 s (4×4×4 k-mesh) and 15 s (6×6×6 k-mesh) on 4 vCPUs (AMD EPYC).", "PBEsol+U relaxation (14 atoms, 5×5×5 k-mesh, spin-polarised, 4 steps): 17 s on 4 vCPUs (AMD EPYC).", "PBEsol+U single point with band energies, 2 runs (14 atoms, 6×6×6 k-mesh, spin-polarised): 18 s (bands at 10 k-points) and 21 s (bands at 30 k-points) on 4 vCPUs (AMD EPYC).", "PBEsol+U DFPT Γ-point phonons, permittivity and Born charges with their ground state (14 atoms, 5×5×5 k-mesh, further k-points of its own for the field's response, spin-polarised): 82 s on 16 vCPUs (AMD EPYC).", "Together these used 4.2 vCPU-hours."]}}